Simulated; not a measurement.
{"formula": "Y5Rh2Ga", "space_group": "I4/mcm", "property": "orbital make-up of the electronic states", "method": {"name": "r²SCAN, with Löwdin's projections of the states", "program": "our DFT code", "known_error": "In our tests on 61 crystals, our DFT code and VASP agreed within 0.05 eV on a centre and 1 point on a share nine times in ten, but another choice of orbitals often changes a share by 10 to 60% of itself, and typically moves a centre by 0.1 eV, or by 0.3 for an early metal's d and 0.7 for a metal's p."}, "notes": ["Our DFT code projects the states on free atoms' orbitals, made orthogonal by Löwdin's method, and our own script averages over energy, so counts and shares are approximate.", "A shell's centre is the mean energy of the middle 80% of its filled states, over all its element's atoms, and its marks are the means around their 10% and 90% points. Its count includes its share of the bonds, so a formally empty shell has one too.", "Energies are from the Fermi level, and states are counted down to −12 eV, or −17 for Y 4d, Ga 4s and Ga 4p. A shell may have gaps between its marks, so its centre is a mean and needn't be a level. Weight in a distant band can pull a mark far out, and the centre too.", "Densities of states are of both spins, and are converged to about 5%, except beside narrow peaks and in dips. Those at the Fermi level are averaged over about 0.1 eV, so beside a steep edge they take in its tail.", "The rest of the states lies in shells that aren't named, such as most elements' outer s, or in no orbital, as between the atoms. Most metals' empty p shells aren't projected on, so their neighbours' counts and shares take in part of that weight.", "The d shell of Y is wide enough to take in part of the neighbours' states, so its weight in the filled states and at the Fermi level can be too high."], "caution": "The crystal's structure or ground state is in some doubt; see the notes after the results.", "structure": {"cell": {"a": 7.646, "c": 13.385}, "sites": [["Y", "4c", 0, 0, 0], ["Y", "16l", 0.1617, 0.6617, 0.1398], ["Rh", "8h", 0.3624, 0.8624, 0], ["Ga", "4a", 0, 0, 0.25]], "relaxed_in": "r²SCAN", "starting_structure": "a calculated one from the Alexandria database"}, "values": {"filled_shells": {"Y 4d": {"electrons_per_atom": 1.9, "centre_eV": -1.92, "lower_mark_eV": -3.7, "upper_mark_eV": -0.2}, "Rh 4d": {"electrons_per_atom": 8.4, "centre_eV": -2.63, "lower_mark_eV": -3.4, "upper_mark_eV": -1.6}, "Ga 4s": {"electrons_per_atom": 1.2, "centre_eV": -6.23, "lower_mark_eV": -6.7, "upper_mark_eV": -3.9}, "Ga 4p": {"electrons_per_atom": 2.7, "centre_eV": -1.59, "lower_mark_eV": -3.4, "upper_mark_eV": -0.5}}, "states_at_the_fermi_level_per_eV_per_atom": 0.83, "mean_states_per_eV_per_atom_in_ranges_from_the_fermi_level": {"−1.5 to 0 eV": 0.68, "−0.3 to 0 eV": 0.78, "0 to 0.3 eV": 0.94, "0 to 1.5 eV": 1.07}, "shares_at_the_fermi_level_percent": {"Y 4d": 67, "Rh 4d": 10, "Ga 4p": 9, "the rest": 14}, "states_at_the_fermi_level_per_eV_per_atom_of_its_element": {"Y 4d": 0.88, "Rh 4d": 0.33, "Ga 4s": 0.016, "Ga 4p": 0.6}}, "ground_state": {"method": "r²SCAN", "program": "our DFT code", "energy_above_hull_meV_per_atom": 30, "magnetic_order": "ferromagnetic"}, "notes_on_the_results": {"notes": ["Within 1.5 eV of the Fermi level the density of states, per eV and atom and averaged over about 0.1 eV, is highest (1.55) at +1.10 eV. Within 1.5 eV of the Fermi level it is lowest (0.36) at −0.75 eV.", "The remaining notes are on the crystal's structure and ground state.", "DFT often gives a metal weak moments that the real one lacks, so this one's may not be real."]}, "run_times": {"this_property": ["Our DFT code, r²SCAN single point with density of states (16 atoms, 6×6×6 k-mesh, 10×10×10 k-mesh for the density of states, spin-polarised): 1.7 min on 16 vCPUs (AMD EPYC)."]}}